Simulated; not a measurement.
{"material": "amorphous Zr₅₈Ti₃₀Si₁₂ oxide", "nominal_atomic_percent": {"O": 66.67, "Si": 4.0, "Ti": 10.0, "Zr": 19.33}, "how_its_cells_were_made": "The learned potential PET-MAD-S 1.6 cooled 6 melts of about 100 atoms (starting temperature 3400 to 4000 K) at 76 to 89 K/ps, with its pressure corrected to DFT's, to 45% of their starting temperature, and then to 300 K in a few ps. VASP, in r²SCAN+rVV10 without spin, then relaxed each glass's atoms and volume at 0 K. Springs kept the hot anions from pairing. So fast a quench leaves more disorder than a real glass has, and the composition may really crystallise or unmix.", "cell": "Number 4 of 6. One cell's values scatter about the glass's.", "atoms_in_the_cell": {"O": 66, "Si": 4, "Ti": 10, "Zr": 19}, "structure": {"method": "A learned potential's quench, last relaxed in r²SCAN+rVV10 by our DFT code.", "cubic_cell_side_angstrom": 10.623, "positions_angstrom": {"O": [[0.78, 0.03, 7.86], [6.96, 6.84, 2.27], [1.45, 3.57, 7.0], [1.65, 0.01, 1.64], [4.68, 6.97, 1.2], [2.74, 10.49, 9.86], [5.23, 2.0, 2.43], [10.23, 7.23, 9.28], [6.95, 8.39, 10.45], [9.76, 10.6, 2.22], [0.42, 1.72, 5.64], [6.91, 4.59, 8.61], [9.14, 0.83, 7.0], [7.57, 2.43, 10.04], [9.19, 3.44, 7.54], [1.05, 8.23, 6.69], [8.4, 7.78, 4.38], [5.6, 4.3, 0.28], [4.82, 6.45, 4.31], [2.16, 8.32, 0.75], [9.63, 9.68, 10.5], [10.37, 2.53, 1.32], [6.33, 7.98, 6.6], [3.06, 4.43, 3.38], [2.3, 7.98, 8.89], [4.82, 9.36, 8.53], [4.15, 0.68, 4.68], [6.9, 0.8, 4.09], [5.84, 3.17, 5.22], [1.59, 2.44, 9.3], [9.5, 7.42, 1.92], [10.42, 4.46, 10.16], [7.98, 2.82, 2.06], [1.53, 10.17, 5.35], [10.23, 5.74, 7.18], [6.26, 9.02, 3.61], [6.4, 2.14, 7.71], [5.12, 1.44, 9.92], [3.78, 8.83, 6.3], [0.72, 4.88, 2.07], [5.71, 4.34, 3.15], [4.98, 6.49, 9.23], [7.48, 10.45, 8.93], [4.08, 3.38, 8.63], [8.45, 3.0, 4.67], [7.72, 6.81, 8.72], [3.8, 8.81, 3.33], [1.77, 2.02, 3.48], [3.1, 2.37, 0.67], [9.51, 10.27, 4.81], [4.44, 5.33, 6.57], [7.06, 0.24, 1.12], [8.97, 8.91, 7.03], [3.48, 3.22, 5.72], [0.87, 8.96, 3.33], [8.2, 5.34, 0.29], [7.56, 5.44, 6.06], [2.84, 4.96, 0.54], [0.65, 4.36, 4.59], [3.46, 0.99, 7.61], [8.89, 5.37, 3.41], [6.04, 10.4, 6.36], [2.21, 5.61, 8.51], [1.78, 6.59, 4.05], [4.34, 10.0, 1.14], [9.66, 1.52, 9.41]], "Si": [[2.75, 9.87, 0.77], [8.42, 6.92, 3.03], [1.54, 5.15, 3.44], [5.25, 9.12, 6.98]], "Ti": [[4.66, 4.56, 4.67], [1.69, 2.84, 5.07], [3.34, 1.67, 9.46], [8.06, 1.47, 8.26], [5.2, 7.54, 2.98], [6.96, 2.61, 3.64], [3.07, 4.32, 7.48], [6.06, 3.15, 9.42], [10.38, 9.94, 6.43], [0.84, 6.9, 7.99]], "Zr": [[4.93, 1.63, 6.24], [6.47, 6.4, 0.12], [1.35, 3.47, 0.42], [2.33, 8.42, 4.64], [4.37, 3.67, 1.7], [7.64, 9.49, 5.09], [0.1, 8.89, 1.42], [5.12, 0.09, 3.11], [8.58, 8.65, 9.08], [0.21, 2.08, 7.78], [9.21, 4.53, 5.57], [6.21, 6.07, 7.35], [8.89, 1.07, 0.7], [5.92, 10.17, 10.33], [3.25, 6.69, 10.24], [2.55, 9.65, 7.83], [0.57, 0.39, 3.65], [9.28, 4.3, 1.62], [9.04, 5.14, 8.86]]}}, "density": {"method": "The volume that VASP's r²SCAN+rVV10 gave after the learned potential's quench.", "known_error": "It was 4% from the measured density (root mean square) in 45 oxide glasses and dense films.", "g_per_cm3": 4.68}, "thermal_conductivity": {"method": "Calculated by the harmonic theory of Allen and Feldman, in r²SCAN+rVV10 without spin, by our plane-wave PAW DFT code. That relaxed the cell's atoms again at its volume, to 0.003 eV/Å, and found its force constants by perturbation theory, at 500 eV and Γ. They were interpolated to 4×4×4 wavevectors, with the long-ranged forces of the Born charges. A mode's diffusivity sums its couplings to the others by the heat flux, and we gave that sum's delta function a Gaussian's standard deviation of 1.2 meV, which is four spacings of the lower half of the modes. The modes have Bose–Einstein statistics, and the structure is frozen at every temperature. Anharmonicity, the long free paths of sound waves, any electrons' heat and a film's interfaces are left out.", "known_error": "It usually reads low, and it failed its check on films. For about 55 bulk oxide glasses at room temperature, it gave a median 0.8 of the measured value, and 0.65 to 1.1 for eight in ten. About a quarter of those were measured as diffusivities, which we multiplied by our own heat capacities. For 19 oxide and nitride films the median was 0.8 too, but that range was 0.5 to 1.6, and it predicted the changes between one laboratory's films no better than assuming none. In–Zn and In–Ga–Zn oxides read 0.45 to 0.75, and no oxide of Hf or Zr could be checked. Other temperatures are nearly unchecked, and the cold values can be much lower still, as Si₃N₄'s was at 100 K.", "at_300_k_w_per_m_k": 1.0, "along_x_y_and_z_at_300_k_w_per_m_k": [1.04, 1.03, 0.94], "by_temperature_w_per_m_k": {"100 K": 0.467, "150 K": 0.674, "200 K": 0.822, "250 K": 0.927, "300 K": 1.0, "400 K": 1.1, "500 K": 1.15, "600 K": 1.18}}, "dielectric_response": {"method": "Perturbation theory in r²SCAN+rVV10 by our DFT code, on a shifted 2×2×2 mesh, with the ions' part from the harmonic modes at Γ. One soft mode can dominate that part in a cell.", "known_error": "These weren't themselves checked against measurements. In 356 oxide cells both constants were a median 2% above those of a method in VASP, whose static constant erred by about 25% against measured oxides. That one was 1.6 to 1.8 times too high for five of nine films with much La or Zr, and only 0.4 to 0.6 of the four highest measured constants, those of Nb₂O₅, SrTa₂O₆, LaLuO₃ and a bismuth borate.", "electronic_dielectric_constant": 4.63, "static_dielectric_constant": 21.2, "mean_born_charges_e": {"O": -2.5, "Si": 3.69, "Ti": 4.9, "Zr": 5.32}}, "run_times": ["r²SCAN+rVV10 relaxation, perturbation theory with a field and Allen–Feldman sums in our DFT code (99 atoms): 531 s on 16 vCPUs (AMD EPYC)."]}